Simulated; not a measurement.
{"formula": "AsTeSe", "space_group": "C2/m", "property": "surface energy and band edges", "of": {"face": "(2 0 -1)", "termination": "Se, with Te at 0.64 Å beneath it as cut"}, "method": {"name": "r²SCAN+rVV10 on a slab, with HSE06 for the band edges that are marked so", "program": "dft", "known_error": "In our tests on ten faces, ionisation energies were on average 0.4 eV off in HSE06 and 0.8 in r²SCAN, and up to 1.1 and 1.7 too low (MgO), and seven faces' affinities 0.3 and 0.4 eV off on average, and up to 0.9 and 1.2; the surface energy is untested."}, "notes": ["Layers, chains or molecules can stay where the learned potential left them, with forces under the limit, so the outer atoms' moves are unsure.", "The cut breaks no bond between nearest neighbours.", "The slab is bare and stoichiometric. A learned potential (PET-OMat) chose its cut and starting positions, from which r²SCAN+rVV10 relaxed it, with its middle held. A reconstruction may have been missed.", "The remaining notes are on the crystal's structure and ground state.", "The ground state's two gaps alone don't show whether spin–orbit coupling has inverted the bands.", "With spin–orbit coupling a gap in r²SCAN+rVV10 is usually too narrow, unless the bands are inverted, so it needn't be nearer the real one than the gap without."], "caution": "Some of these results are doubtful; see the notes after them.", "structure": {"cell": {"a": 11.079, "b": 3.993, "c": 7.98, "beta": 106.28}, "sites": [["As", "4i", 0.1272, 0, 0.3415], ["Te", "4i", 0.373, 0, 0.9167], ["Se", "4i", 0.3496, 0, 0.4028]], "relaxed_in": "r²SCAN+rVV10", "starting_structure": "a calculated one from the Alexandria database", "slab": {"atoms": 24, "thickness_A": 20.3, "surface_cell": {"a": 3.99, "b": 8.58, "gamma": 76.5}}}, "values": {"surface_energy_J_per_m2": 0.18, "cleavage_energy_meV_per_A2": 22.9, "ionisation_energy_eV": 4.62, "electron_affinity_eV": 4.29, "ionisation_energy_hse06_eV": 4.75, "electron_affinity_hse06_eV": 4.1, "gap_at_face_eV": 0.33, "tensile_surface_stress_averaged_over_directions_N_per_m": 0.2, "outer_atoms_move_out_from_slab_middle_A": {"Se": 0.02}}, "ground_state": {"method": "r²SCAN+rVV10", "program": "dft", "energy_above_hull_meV_per_atom": 38, "magnetic_order": "none"}, "notes_on_the_results": {"notes": ["The values leave out spin–orbit coupling, which takes the crystal's gap from 0.33 to 0.15 eV, and can move both band edges. If it inverts the bands, the real face may have states that cross the gap.", "The remaining notes are on the crystal's structure and ground state.", "In r²SCAN+rVV10, a gap as narrow as this crystal's is often half the real one, or less."]}, "run_times": {"this_property": ["The learned potential PET-OMat, first guess at the structure, which DFT may not use (6 atoms): 7 s on 4 vCPUs (Intel Xeon).", "The learned potential PET-OMat, screening and relaxations of candidate slabs, 3 runs (at most 128 atoms): from 37 s (1 face) to 2.7 min (14 faces) on 16 vCPUs (Intel Xeon), summing to 4.0 min.", "r²SCAN+rVV10 relaxation in a fixed cell, 6 runs (cell with vacuum): from 22 s (24 atoms, 18 k-points, 4 steps) to 90 s (54 atoms, 6 k-points, 9 steps) on 16 vCPUs (AMD EPYC), summing to 5.5 min.", "r²SCAN+rVV10 single point, 8 runs (cell with vacuum): from 14 s (30 atoms, 6 k-points) to 53 s (54 atoms, 12 k-points) on 16 vCPUs (AMD EPYC), summing to 3.7 min.", "r²SCAN+rVV10 single point, 4 runs: from 16 s (18 atoms, 10 k-points, cell with vacuum) to 19 s (6 atoms, 216 k-points) on 4 vCPUs (AMD EPYC), summing to 70 s.", "r²SCAN+rVV10 single point with band energies, 3 runs (cell with vacuum): from 53 s (24 atoms, 32 k-points, bands at 35 k-points) to 97 s (54 atoms, 12 k-points, bands at 17 k-points) on 16 vCPUs (AMD EPYC), summing to 3.6 min.", "r²SCAN+rVV10 single point with band energies, 2 runs (6 atoms, bands at 1 k-point): 10 s (108 k-points) and 11 s (128 k-points) on 4 vCPUs (AMD EPYC).", "HSE06 single point with band energies, 2 runs (6 atoms, 108 k-points): 33 s (bands at 1 k-point) and 39 s (bands at 3 k-points) on 16 vCPUs.", "HSE06 single point, 3 runs (cell with vacuum): from 5.3 min (18 atoms, 10 k-points) to 51 min (36 atoms, 4 k-points) on 16 vCPUs (AMD EPYC), summing to 87 min.", "Together these used 28 vCPU-hours.", "These runs were for 3 cuts of its faces together."]}}